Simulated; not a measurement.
{"formula": "Zr2MoFe3", "space_group": "R-3m", "property": "magnetic ground state among collinear orders", "method": {"name": "r²SCAN", "program": "dft", "known_error": "On metals of V to Ni other than oxides and halides in our tests, it told rightly whether a magnet has a net moment or is an antiferromagnet in 82 of 96, made strong magnets' net moments 14% too large on average, and gave moments to 13 of 22 that have no magnetic order. Its competing phases and elements may have used any of our builds. Put on one zero, their energies agreed within 0.13 meV per atom in nine of ten, but about one magnetic run in fifty ended in another state."}, "notes": ["The moments are spins alone, and a site's is that within a sphere whose radius is about 0.4 of its atom's shortest bond.", "r²SCAN puts the magnetic metals Cr, Fe and Co too low in energy beside many of their compounds, so one that has been made can seem unstable, most of all where that element is among its competing phases.", "Plain r²SCAN's moments in the antiferromagnetic metals that we tested were about right where the measured ones are large, but 1 to 2 μB too high where those are about 2 μB or less. Plain r²SCAN also gives moments, small or large, to many metals that have no magnetic order."], "caution": "Some of these results are doubtful; see the notes after them.", "structure": {"cell": {"a": 5.092, "c": 12.572}, "sites": [["Zr", "6c", 0, 0, 0.3759], ["Mo", "3a", 0, 0, 0], ["Fe", "9d", 0.5, 0, 0.5]], "relaxed_in": "r²SCAN", "starting_structure": "a calculated one from the Alexandria database"}, "values": {"magnetic_order": "antiferromagnetic", "kind_of_order_is_decided_in_this_method": true, "net_moment_μB_per_formula_unit": 0.0, "site_moments_μB": {"Zr": [0.2, -0.2], "Fe": [2.53, -2.53]}, "list_of_orders": [{"order": "the ground state's order (spins opposed in none of the Fe–Fe pairs at 2.55 Å and all at 4.47 Å)", "energy_meV_per_magnetic_atom": -74}, {"order": "parallel spins", "energy_meV_per_magnetic_atom": 0}, {"order": "spins opposed in 1/3 of the Fe–Fe pairs at 2.55 Å and 2/3 at 4.47 Å", "energy_meV_per_magnetic_atom": 107}, {"order": "spins opposed in 1/3 of the Fe–Fe pairs at 2.55 Å and 1/3 at 4.47 Å", "energy_meV_per_magnetic_atom": 125}]}, "ground_state": {"method": "r²SCAN", "program": "dft", "energy_above_hull_meV_per_atom": 64}, "notes_on_the_results": {"notes": ["By their coarse meshes of k-points, the list's energies can be several meV off.", "Spins are parallel out to 4.41 Å, and opposed in all of the Fe–Fe pairs at 4.44 Å and in none at 5.09 Å. The spins form alternating (001) layers, 4.2 Å apart.", "This is the lowest state found from ten collinear starts. The list's distances and energies, per Fe, are from rougher runs with fewer k-points, on the structure relaxed from parallel spins. With the two compared states relaxed and with the full k-points, this state lies 75 meV per Fe below parallel spins. The list leaves out further states, from +215 up."]}}